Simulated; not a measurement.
{"formula": "Cs2Sb4O11", "space_group": "C2/m", "property": "Bader charges", "method": {"name": "r²SCAN, with Bader's analysis of the density", "program": "our DFT code", "known_error": "In our tests on over 100 crystals, our DFT code's and VASP's mean charges of an element differed by 0.01 e in the median, and by about 0.3 e at most, in perchlorates, where our DFT code's match a calculation with all the electrons."}, "notes": ["Sites are numbered by element in the order of the structure's list, and are given only where an element's atoms differ by 0.05 e or more.", "A Bader charge is not an oxidation state: in a salt it's usually smaller, and in an alloy it also counts how the atoms share the space.", "Our own script averages the atoms' charges, and gives any maximum of the density on a bond between two like atoms of a non-metal or metalloid to those atoms.", "The values leave out spin–orbit coupling.", "The remaining notes are on the crystal's structure and ground state.", "The gap in r²SCAN is typically 20 to 30% too narrow, by our tests."], "structure": {"cell": {"a": 19.755, "b": 7.665, "c": 7.335, "beta": 96.34}, "sites": [["Cs", "4i", 0.0051, 0, 0.2508], ["Cs", "4i", 0.2265, 0, 0.0033], ["Sb", "4i", 0.4239, 0, 0.381], ["Sb", "4i", 0.4288, 0, 0.8991], ["Sb", "8j", 0.1742, 0.2444, 0.44], ["O", "4g", 0, 0.332, 0], ["O", "4i", 0.1598, 0, 0.3734], ["O", "4i", 0.3335, 0, 0.4875], ["O", "4i", 0.3847, 0, 0.1282], ["O", "4i", 0.4773, 0, 0.6532], ["O", "8j", 0.0905, 0.2491, 0.5736], ["O", "8j", 0.1268, 0.3032, 0.1968], ["O", "8j", 0.2385, 0.2152, 0.6644]], "relaxed_in": "r²SCAN", "starting_structure": "a measured one from the Crystallography Open Database"}, "values": {"mean_charges_e": {"Cs": 0.9, "Sb": 3.07, "O": -1.28}, "charges_of_unlike_sites_e": {"O1": -1.28, "O2": -1.31, "O3": -1.32, "O4": -1.28, "O5": -1.29, "O6": -1.26, "O7": -1.28, "O8": -1.27}, "mean_basin_volumes_Å3": {"Cs": 34.9, "Sb": 9.2, "O": 15.1}}, "ground_state": {"method": "r²SCAN", "program": "our DFT code", "energy_above_hull_meV_per_atom": 0, "magnetic_order": "none"}, "run_times": {"this_property": ["Our DFT code, r²SCAN single point with Bader charges (34 atoms, 75 k-points): 23 s on 16 vCPUs (AMD EPYC)."]}}